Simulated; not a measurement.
{"formula": "RaMg2H6", "space_group": "P4/mmm", "property": "refractive index and optical absorption", "method": {"name": "r²SCAN by independent particles, moved to HSE06's gap, without excitons, local fields, phonons or spin–orbit coupling", "program": "dft", "known_error": "In our tests on 54 crystals with direct gaps over 1.2 eV, it missed the refractive index measured below the gap by 3% on average, while Abbe numbers were about a quarter too high, and absorption near the edge was often only half the measured."}, "notes": ["The onsets share the error of HSE06's gap. In our tests on 150 semiconductors to which it gave 1 to 4 eV, HSE06 missed the measured gap by 0.3 eV on average, and was up to about 1 eV too narrow in ionic ones.", "The remaining notes are on the crystal's structure and ground state.", "Nearly all the compounds of Ra from which the hull is built are copies of like elements' compounds, so a missing competing phase is likelier than usual.", "The gap in r²SCAN is typically 20 to 30% too narrow, by our tests."], "values": {"refractive_index_at_long_wavelengths": 1.86, "electronic_permittivity": 3.48, "refractive_index_at_589_nm": 1.92, "refractive_index_at_589_nm_by_polarisation": {"across c": 1.93, "along c": 1.89}, "birefringence_at_long_wavelengths": 0.037, "birefringence_at_589_nm": 0.043, "abbe_number": 22, "onset_of_direct_absorption_at_1_per_μm_eV": 4.27, "onset_above_band_gap_eV": 1.01, "onset_of_direct_absorption_at_10_per_μm_eV": 5.53, "direct_absorption_at_589_nm_per_μm": 0, "efficiency_of_an_ideal_solar_cell_0.5_μm_thick_by_direct_absorption_percent": 0.0}, "structure": {"cell": {"a": 3.929, "c": 8.461}, "sites": [["Ra", "1a", 0, 0, 0], ["Mg", "2h", 0.5, 0.5, 0.2878], ["H", "1c", 0.5, 0.5, 0], ["H", "1d", 0.5, 0.5, 0.5], ["H", "4i", 0, 0.5, 0.2324]], "relaxed_in": "r²SCAN", "starting_structure": "a guess, made by putting other elements into another crystal's structure, with its cell estimated from like compounds, by learned potentials and a fit to DFT's volumes"}, "ground_state": {"method": "r²SCAN", "program": "dft", "energy_above_hull_meV_per_atom": 53, "magnetic_order": "none"}, "notes_on_the_results": {"notes": ["Every transition is moved up by 0.46 eV, which makes the least direct gap 4.12 eV, as in HSE06. The band gap in HSE06 is 3.26 eV, and without phonons nothing is absorbed between the two.", "The transition across r²SCAN's least direct gap, at X, is weak: its Kane energy 2|p|²/m is 0.91 eV, as a mean over polarisations (1.4 across c and 0.00 along c). The first transition at that point whose mean Kane energy is 1 eV or more lies 0.97 eV higher.", "Some polarisation reaches 1 per μm at 4.19 eV, and at 5.08 eV all of them do, a spread of 0.89 eV. By axis, it is first reached at 4.19 eV across c and 5.08 eV along c.", "Up to 11 eV, the mean ε₂, smoothed by 0.1 eV, has a peak of 9.3 at 6.3 eV."]}, "run_times": {"this_property": ["HSE06 single point (9 atoms, 64 k-points): 9 s on 16 vCPUs (Intel Xeon).", "r²SCAN single point with independent-particle optics, 2 runs (9 atoms, 128 k-points): 13 s (1 k-point for the optics, 22 empty bands) and 86 s (34 empty bands, k·p interpolation between the k-points) on 4 vCPUs (Intel Xeon).", "Together these used 9.0 vCPU-minutes."]}}